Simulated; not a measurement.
{"formula": "LiTl2NbS4", "space_group": "Fddd", "property": "spin–orbit splittings at the band edges", "method": {"name": "r²SCAN with spin–orbit coupling", "program": "dft", "known_error": "In our tests on 11 semiconductors with no atom heavier than tellurium, r²SCAN's split-off energies were typically 5% under the measured ones (in Carrier and Wei, arXiv:cond-mat/0403409), while its gaps are usually too narrow, and its spin splittings have had only one test against measurement (Sakano et al., arXiv:1205.3005)."}, "notes": ["The bands, and so the gap, were made self-consistent with spin–orbit coupling, with no atom moved.", "The crystal has an inversion, which with time reversal keeps every level twofold, so no band's spins are split.", "Coordinates of k are in the reciprocal axes of the conventional cell.", "The remaining notes are on the crystal's structure and ground state.", "The gap in r²SCAN+rVV10 is typically 20 to 30% too narrow, by our tests."], "structure": {"origin_choice": 2, "cell": {"a": 5.946, "b": 12.869, "c": 22.157}, "sites": [["Li", "8a", 0.125, 0.125, 0.125], ["Tl", "16g", 0.125, 0.125, 0.4482], ["Nb", "8b", 0.125, 0.125, 0.625], ["S", "32h", 0.0993, 0.2744, 0.934]], "relaxed_in": "r²SCAN+rVV10", "starting_structure": "a calculated one, made by putting other elements into a structure from the Materials Project or the Crystallography Open Database and relaxing it with the learned potential PET-OMat"}, "values": {"r²SCAN_gap_without_the_coupling_eV": 2.39, "r²SCAN_gap_with_the_coupling_eV": 2.29, "valence_top_at": "near k = (0.3, 1, 1)", "conduction_bottom_at": "near k = (0, 0.67, 0)", "valence_spin_splitting_meV": 0, "valence_spin_splitting_coefficient_α_eV_Å": 0, "conduction_spin_splitting_meV": 0, "conduction_spin_splitting_coefficient_α_eV_Å": 0}, "ground_state": {"method": "r²SCAN+rVV10", "program": "dft", "energy_above_hull_meV_per_atom": 47, "magnetic_order": "none"}, "notes_on_the_results": {"notes": ["Without the coupling, neither edge is a threefold level that lies clear of the other bands, so no split-off energy is given."]}, "run_times": {"this_property": ["r²SCAN single point, 2 runs (16 atoms): 5 s (20 k-points) and 17 s (120 k-points) on 4 vCPUs (Intel Xeon 6975P-C).", "r²SCAN single point with band energies, 3 runs (16 atoms, 20 k-points): from 8 s (bands at 15 k-points) to 33 s (bands at 42 k-points) on 4 vCPUs, summing to 66 s.", "r²SCAN+SOC single point with band energies (16 atoms, 20 k-points, with a search for the band edges over many further k-points): 23 s on 16 vCPUs (Intel Xeon).", "Together these used 12 vCPU-minutes."]}}